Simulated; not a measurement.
{"layers_of": "I", "formula": "I", "series": "Only the coverage changes.", "face": "TaSi₂(10-12)", "about": "Part of a network of reactions for the thermal atomic layer deposition of TaSi2 on itself. The slab was cut from the crystal at rev-vdW-DF2's lattice (a = 4.800, c = 6.586 Å), and is 7.6 Å thick, with its lowest 52% of atoms held and Si outermost. In rev-vdW-DF2 it had the lowest surface energy of 24 endings of 6 low-index faces that aren't polar, each in its smallest cell, at chemical potentials midway between those of the film's equilibria with its two neighbouring solids. In rev-vdW-DF2's tests of this slab with Cl, CO and an adatom, a finer k-mesh than the energies' moved an energy of adsorption by up to 0.009 eV (0.6%), a wider cell (where the site was the same) by 0.01 eV (0.7%), and more held layers by 0.06 eV (3.8%), where the percentages are of those energies' mean size.", "method": "Plane-wave PAW DFT in our DFT code. rev-vdW-DF2 made the structures and vibrations, from starts that learned potentials proposed, and r²SCAN+rVV10, optB88-vdW and RPBE are single points on those structures. optB88-vdW is close kin to rev-vdW-DF2, so their agreement shows little. RPBE has no dispersion, so it binds large fragments too weakly, to the slab and to each other. A star marks what is adsorbed. Energies are electronic, with no zero-point energy unless they say so. PET-MAD ran with D3 dispersion. The slab is Ta27Si60, with its lowest 45 atoms held, in a cell of 1.53 nm² by 22.5 Å, with a dipole correction. Its k-mesh is 2×2 shifted for structures and 3×3 shifted for energies, which are extrapolated from a Gaussian smearing of 0.2 eV. Each energy had a search for lower electronic states. rev-vdW-DF2's also tested for a magnet, and the other methods have spin only where it found one. Each layer is the lowest that was found with every copy whole and touching the slab, and with no atom of the slab over about 1.8 Å from its site. It has to repeat with the cell, so an order that doesn't fit is missed. Copies may not come within bonding distance, of about 1.25 single bonds, except by metal, Si or B atoms, or as bare P. Nothing here tests a layer against breaking up, or against a compound of the film.", "known_errors": ["Against 9 binding energies of H, O and small molecules on Ru, Rh and Ir, derived from measurements, the mean absolute error was 0.33 eV (29% of the mean size) in rev-vdW-DF2, 0.49 (43%) in r²SCAN+rVV10, 0.33 (29%) in optB88-vdW and 0.29 (25%) in RPBE. In rev-vdW-DF2, all of them were too strong. RPBE's error is mostly that of NH₃ and two alkanes, which it binds too weakly or not at all. In rev-vdW-DF2, 7 differences between them of over 0.2 eV (0.61 on average) were 25% off, and 100% had the right sign. So rev-vdW-DF2 missed our pass mark (0.2 eV and 25%, with differences under 50% off and 85% right in sign). Trends between faces are barely tested. No measured case had a halogen, a precursor or a large ligand, or was on Mo or a compound.", "Against the 7 densest layers seen in vacuum on Ru and Rh, the mean absolute error was 0.10 of a layer (17% of the mean size) in rev-vdW-DF2, 0.14 (23%) in r²SCAN+rVV10, 0.10 (17%) in optB88-vdW and 0.08 (14%) in RPBE. Ours end where one more molecule binds by under 30 kT, partly at assumed temperatures, and Cl's and Br's were 56% and 31% too dense in rev-vdW-DF2, though slow sticking may limit the measured ones. Against 2 measured falls of binding with coverage on Ru, the mean absolute error was 0.18 eV (41% of the mean size) in rev-vdW-DF2, 0.15 (34%) in r²SCAN+rVV10, 0.18 (40%) in optB88-vdW and 0.07 (16%) in RPBE. So rev-vdW-DF2 met our pass mark (20% in the layers, and 0.2 eV and 50% in the falls). No measured case was of a large ligand, or on Mo or a compound.", "For 42 random fragments and faces, a search twice as long from another seed differed by 0.010 eV a copy on average over 216 counts (4% of their mean change with coverage), and 0.24 at worst, where no atom of the slab had moved by over 0.8 Å. Where one had, it was 0.037 eV a copy on average over 69 counts (11% of their mean change with coverage), and 0.23 at worst.", "In 54 random cases with no spin in the narrower cells, VASP's r²SCAN+rVV10 gave the changes in a copy's mean energy with coverage within 0.011 eV of this program's on average (2.4% of their mean size), and 0.05 eV at worst."], "search": "At each count the learned potential PET-MAD began 64 to 96 relaxations, of ordered and random arrangements and of changes to the lowest. Another learned potential also ranked the lowest, with short anneals. DFT relaxed up to 5 of each count, and a lower one may exist.", "reaction": "½ I2(g) → I*", "how_to_read": "A further copy's energy is the mean for those added since the row before. Structures have z from the clean slab's highest atom. Only the last listed copy vibrates, with everything else still, and it needn't be a typical one.", "clean_face_in_rev-vdW-DF2": {"sides_Å": [[14.3, 0.0], [-4.64, 10.68]], "repeats_of_its_smallest_cell": 3, "work_function_eV": 4.94, "highest_atoms_Å": "Si 5.92 6.02 -2.36; Si 2.70 2.46 -2.36; Si 9.14 9.58 -2.36; Si 8.87 4.92 -1.91; Si 5.65 1.36 -1.91; Si -2.21 8.48 -1.91; Si 10.40 1.93 -1.41; Si 2.54 9.04 -1.41; Si -0.68 5.49 -1.41; Ta 6.73 8.53 -1.60; Ta 3.51 4.97 -1.60; Ta 0.29 1.41 -1.60; Ta 6.55 3.79 -1.23; Ta 3.32 0.23 -1.23; Ta 9.77 7.35 -1.23; Ta 7.91 0.91 -0.78; Ta 0.05 8.03 -0.78; Ta 11.13 4.47 -0.78; Si 12.21 0.26 -0.68; Si 4.35 7.38 -0.68; Si 1.12 3.83 -0.68; Si 7.38 6.23 -0.38; Si 4.16 2.67 -0.38; Si -3.71 9.79 -0.38; Si 4.90 9.77 -0.04; Si 1.68 6.21 -0.05; Si 12.76 2.65 -0.04; Si 8.87 3.31 0.00; Si 1.00 10.43 0.00; Si -2.22 6.87 0.00"}, "layers": [{"copies": 1, "per_nm²": 0.7, "each_further_copy_eV": {"rev-vdW-DF2": -1.6, "r²SCAN+rVV10": -1.75, "optB88-vdW": -1.57, "RPBE": -1.15, "range": "0.60 eV, 40% of their mean size (0.18 eV without RPBE)", "signs": "agree"}, "in_rev-vdW-DF2": {"copies_by_their_bonds": {"I to 1 Si and 1 Ta": 1}, "bonds_to_the_slab_Å": {"I–Si": "2.59", "I–Ta": "2.96"}, "mean_bader_charge_e": -0.39, "work_function_eV": 4.77, "largest_move_of_a_slab_atom_Å": 0.19, "the_last_copy's_wavenumbers_cm-1": "42 72 120", "structure_Å": "I -1.14 7.82 1.95"}}, {"copies": 4, "per_nm²": 2.6, "each_further_copy_eV": {"rev-vdW-DF2": -1.63, "r²SCAN+rVV10": -1.79, "optB88-vdW": -1.6, "RPBE": -1.12, "range": "0.67 eV, 44% of their mean size (0.19 eV without RPBE)", "signs": "agree"}, "mean_of_all_copies_eV": {"rev-vdW-DF2": -1.62, "r²SCAN+rVV10": -1.78, "optB88-vdW": -1.59, "RPBE": -1.12}, "in_rev-vdW-DF2": {"copies_by_their_bonds": {"I to 1 Si and 1 Ta": 4}, "bonds_to_the_slab_Å": {"I–Si": "2.59 to 2.65", "I–Ta": "2.96 to 2.99"}, "to_the_nearest_other_copy_Å": "3.93 to 4.81", "mean_bader_charge_e": -0.4, "work_function_eV": 4.45, "largest_move_of_a_slab_atom_Å": 0.21, "the_last_copy's_wavenumbers_cm-1": "62 64 109", "structure_Å": "I -1.12 7.76 1.96; I 10.04 4.11 1.94; I 6.71 0.69 1.94; I 6.25 5.04 1.49"}}, {"copies": 6, "per_nm²": 3.9, "each_further_copy_eV": {"rev-vdW-DF2": -1.52, "r²SCAN+rVV10": -1.67, "optB88-vdW": -1.5, "RPBE": -0.92, "range": "0.75 eV, 53% of their mean size (0.17 eV without RPBE)", "signs": "agree"}, "mean_of_all_copies_eV": {"rev-vdW-DF2": -1.59, "r²SCAN+rVV10": -1.74, "optB88-vdW": -1.56, "RPBE": -1.06}, "in_rev-vdW-DF2": {"copies_by_their_bonds": {"I to 1 Si and 1 Ta": 6}, "bonds_to_the_slab_Å": {"I–Si": "2.60 to 2.63", "I–Ta": "2.96 to 3.01"}, "to_the_nearest_other_copy_Å": "3.90", "mean_bader_charge_e": -0.39, "work_function_eV": 4.31, "largest_move_of_a_slab_atom_Å": 0.21, "the_last_copy's_wavenumbers_cm-1": "63 66 110", "structure_Å": "I -1.01 7.68 1.95; I 10.07 4.12 1.96; I 6.85 0.56 1.96; I 9.53 8.63 1.51; I 6.32 5.07 1.51; I 3.09 1.52 1.51"}}, {"copies": 8, "per_nm²": 5.2, "each_further_copy_eV": {"rev-vdW-DF2": -1.53, "r²SCAN+rVV10": -1.63, "optB88-vdW": -1.57, "RPBE": -1.08, "range": "0.55 eV, 38% of their mean size (0.10 eV without RPBE)", "signs": "agree"}, "mean_of_all_copies_eV": {"rev-vdW-DF2": -1.57, "r²SCAN+rVV10": -1.72, "optB88-vdW": -1.56, "RPBE": -1.06}, "in_rev-vdW-DF2": {"copies_by_their_bonds": {"I to 1 Si and 1 Ta": 6, "I to 1 Si": 2}, "bonds_to_the_slab_Å": {"I–Si": "2.56 to 2.60", "I–Ta": "2.94 to 3.01"}, "to_the_nearest_other_copy_Å": "3.91 to 3.96", "mean_bader_charge_e": -0.39, "work_function_eV": 4.65, "largest_move_of_a_slab_atom_Å": 0.39, "the_last_copy_is_bonded": "I to 1 Si and 1 Ta", "the_last_copy's_wavenumbers_cm-1": "65 70 123", "structure_Å": "I 6.90 0.51 1.93; I 10.11 4.06 1.93; I 3.14 1.54 1.50; I 10.34 -1.34 2.54; I -1.00 7.64 1.95; I -0.76 2.20 2.54; I 6.33 5.08 1.51; I 9.56 8.66 1.49"}}, {"copies": 10, "per_nm²": 6.5, "each_further_copy_eV": {"rev-vdW-DF2": -0.82, "r²SCAN+rVV10": -0.86, "optB88-vdW": -0.86, "RPBE": -0.21, "range": "0.65 eV, 95% of their mean size (0.04 eV without RPBE)", "signs": "agree"}, "mean_of_all_copies_eV": {"rev-vdW-DF2": -1.42, "r²SCAN+rVV10": -1.54, "optB88-vdW": -1.42, "RPBE": -0.89}, "in_rev-vdW-DF2": {"copies_by_their_bonds": {"I to 1 Si and 1 Ta": 5, "I to 1 Si": 4, "I to 1 Ta": 1}, "bonds_to_the_slab_Å": {"I–Si": "2.53 to 2.59", "I–Ta": "2.90 to 2.97"}, "to_the_nearest_other_copy_Å": "3.44 to 3.97", "mean_bader_charge_e": -0.38, "work_function_eV": 4.92, "largest_move_of_a_slab_atom_Å": 0.65, "the_last_copy_is_bonded": "I to 1 Si", "the_last_copy's_wavenumbers_cm-1": "43 61 118", "structure_Å": "I 2.36 10.89 1.93; I 10.06 4.09 1.91; I 13.70 2.65 2.58; I 6.89 6.61 2.21; I 5.42 3.58 1.50; I 9.60 8.68 1.44; I 2.57 6.12 2.58; I 2.82 0.76 1.65; I -0.95 7.55 1.90; I 6.01 10.36 2.59"}}, {"copies": 12, "per_nm²": 7.9, "mean_of_all_copies_eV": {"rev-vdW-DF2": -1.23, "r²SCAN+rVV10": -1.34, "optB88-vdW": -1.23, "RPBE": -0.65}, "in_rev-vdW-DF2": {"copies_by_their_bonds": {"I to 1 Si": 5, "I to 1 Si and 1 Ta": 5, "I to 1 Ta": 2}, "bonds_to_the_slab_Å": {"I–Si": "2.49 to 2.60", "I–Ta": "2.79 to 2.98"}, "to_the_nearest_other_copy_Å": "3.39 to 3.77", "mean_bader_charge_e": -0.37, "work_function_eV": 4.93, "largest_move_of_a_slab_atom_Å": 1.17, "the_last_copy_is_bonded": "I to 1 Si and 1 Ta", "the_last_copy's_wavenumbers_cm-1": "86 95 135", "structure_Å": "I -3.57 9.74 2.23; I 10.28 3.58 1.87; I 7.10 9.92 0.90; I -1.89 6.33 2.70; I 5.08 7.26 2.56; I 6.27 3.72 1.81; I 0.49 8.88 2.01; I 8.28 0.38 1.97; I -0.60 2.46 2.68; I 1.97 5.30 2.47; I 3.23 1.54 1.41; I 8.81 6.85 1.59"}}], "denser_layers": "With 13 copies PET-MAD's relaxations left no such layer: two copies came within bonding distance (30 starts); a copy rose out of contact with the slab (2 starts). DFT didn't try that count. So the last row is where the search ended, and a real layer may saturate before or after it.", "whether_the_methods_agree_on_further_copies": {"margin_eV": 0.05, "on_each_member's_sign": {"agree": 5, "disagree": 0}, "on_each_pair's_order": {"agree": 6, "disagree": 0, "too_close_to_tell": 4}}, "doubts": ["Some of these results are doubtful; see the notes after them."], "notes_on_the_results": {"doubts": ["With 12 in the cell, atoms of the slab move by up to 1.2 Å, which the listed structures don't show. So those energies include a lifting of atoms or a rebuilding of the face, which wasn't searched for itself. They can lie several eV a cell above the lowest, so no further copy's energy is listed between such a row and the next."]}, "run_times": ["a search for a fragment's layers with the learned potential PET-MAD (103 atoms): 1,424 s on 16 vCPUs (AMD EPYC).", "anneals by molecular dynamics, and relaxations with a learned potential, and not DFT, 6 runs (88 to 99 atoms): 89 to 120 s each on one shared H100.", "relaxations with a learned potential, and not DFT, 6 runs (88 to 99 atoms): 1 to 2 s each on one shared H100.", "rev-vdW-DF2 relaxation of a slab in our DFT code, 27 runs (87 to 99 atoms): 36 to 184 s each on 16 vCPUs (AMD EPYC, Intel Xeon).", "rev-vdW-DF2 single point on a slab in our DFT code, with a search for lower electronic states, 8 runs (87 to 99 atoms): 24 to 455 s each on 16 vCPUs (AMD EPYC).", "r²SCAN+rVV10 single point on a slab in our DFT code, with a search for lower electronic states, 7 runs (87 to 99 atoms): 109 to 296 s each on 16 vCPUs (AMD EPYC, Intel Xeon).", "optB88-vdW single point on a slab in our DFT code, with a search for lower electronic states, 7 runs (87 to 99 atoms): 45 to 106 s each on 16 vCPUs (AMD EPYC).", "RPBE single point on a slab in our DFT code, with a search for lower electronic states, 7 runs (87 to 99 atoms): 39 to 87 s each on 16 vCPUs (AMD EPYC).", "rev-vdW-DF2 force constants of an adsorbate by finite differences in our DFT code, 6 runs (88 to 99 atoms): 123 to 176 s each on 16 vCPUs (AMD EPYC)."]}